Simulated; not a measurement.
{"formula": "BaZn2Ga2", "space_group": "I4/mmm", "property": "relaxed structure and formation energy", "method": {"name": "r²SCAN", "program": "dft", "known_error": "On alloys and other crystals with few anions or none in our tests, it missed measured formation enthalpies by 0.05 eV per atom and volumes by 1.5% on average. Its competing phases and elements may have used any of our builds. Put on one zero, their energies agreed within 0.13 meV per atom in nine of ten, but about one magnetic run in fifty ended in another state."}, "notes": ["A learned potential took the relaxation's first steps, and DFT finished it. No distortion of lower symmetry was looked for, except any that an order of spins or orbitals brings, so the crystal may be unstable against one.", "The hull is built from a list of measured and predicted phases of these elements, in the same method. Most of those were relaxed by a learned potential and then loosely by DFT, which in a few left the potential's cell as it was.", "The states at the Fermi level are averaged over about 0.1 eV.", "The formation energy is relative to bcc Ba, hcp Zn and α-Ga."], "values": {"formation_energy_eV_per_atom": -0.357, "energy_above_hull_meV_per_atom": 54, "cohesive_energy_eV_per_atom": 2.49, "band_gap_eV": 0.0, "states_at_fermi_level_per_eV_per_atom": 0.42, "unenhanced_sommerfeld_coefficient_mJ_per_K2_per_mol_of_atoms": 1.0, "density_g_per_cm3": 6.15, "volume_Å3_per_atom": 22.01, "magnetic_order": "none", "dimensions_of_bonding": 3, "is_polar": false, "nearest_neighbours_Å": {"Zn–Ga": 2.64, "Ba–Zn": 3.43}, "neighbours": {"Ba": "8 Zn at 3.43 Å and 8 Ga at 3.56 Å", "Zn": "4 Ga at 2.64 Å, 1 Zn at 2.70 Å and 4 Ba at 3.43 Å", "Ga": "4 Zn at 2.64 Å, 4 Ga at 3.15 Å and 4 Ba at 3.56 Å [distorted cuboctahedron]"}, "lowest_mixture_of_other_formulas": [{"formula": "BaZn13", "space_group": "Fm-3c", "share_of_atoms": 0.431, "formation_energy_eV_per_atom": -0.216, "structure_is_from": "the Materials Project"}, {"formula": "BaGa2", "space_group": "P6/mmm", "share_of_atoms": 0.415, "formation_energy_eV_per_atom": -0.577, "structure_is_from": "the Materials Project"}, {"formula": "BaGa4", "space_group": "I4/mmm", "share_of_atoms": 0.154, "formation_energy_eV_per_atom": -0.509, "structure_is_from": "the Materials Project"}], "energy_above_that_mixture_meV_per_atom": 54}, "structure": {"cell": {"a": 4.455, "c": 11.089}, "sites": [["Ba", "2a", 0, 0, 0], ["Zn", "4e", 0, 0, 0.3785], ["Ga", "4d", 0, 0.5, 0.25]], "relaxed_in": "r²SCAN", "before_relaxation": {"source": "a calculated one from the Open Quantum Materials Database", "space_group": "I4/mmm", "cell": {"a": 4.486, "c": 11.199}, "sites": [["Ba", "2a", 0, 0, 0], ["Zn", "4e", 0, 0, 0.3798], ["Ga", "4d", 0, 0.5, 0.25]]}}, "notes_on_the_results": {"notes": ["Another structure of this formula, one from OQMD in space group I4/mmm too but with its atoms arranged differently, lies 33 meV per atom below the crystal. That structure has a formation energy of −0.390 eV per atom and 22.0 Å³ per atom, and is listed with 5 atoms in its primitive cell. On its own mesh of k-points, that structure's gap is zero in r²SCAN.", "No lower state came from starting with parallel spins."]}, "run_times": {"relaxation_and_ground_state": ["The learned potential PET-MAD, first guess at the structure, which DFT may not use (5 atoms): 12 s on 4 vCPUs (AMD EPYC).", "r²SCAN single point, 5 runs (5 atoms): from 7 s (75 k-points, spin-polarised) to 13 s (864 k-points) on 4 vCPUs (AMD EPYC), summing to 50 s.", "r²SCAN relaxation (5 atoms, 400 k-points, 5 steps): 14 s on 4 vCPUs (AMD EPYC).", "r²SCAN relaxation (5 atoms, 864 k-points, 4 steps): 6 s on 16 vCPUs (AMD EPYC).", "r²SCAN single point with band energies (5 atoms, 400 k-points, bands at 184 k-points): 19 s on 4 vCPUs (AMD EPYC).", "Together these used 7.9 vCPU-minutes."]}}